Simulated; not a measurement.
{"formula": "CaCeO2Te", "space_group": "I4mm", "property": "refractive index and optical absorption", "method": {"name": "r²SCAN with spin–orbit coupling, by independent particles, with the shift that would give HSE06's gap without the coupling, and without excitons, local fields or phonons", "program": "dft", "known_error": "In our tests it missed 15 measured gaps of compounds of Tl, Pb or Bi by 0.4 eV on average, mostly too low, and eight refractive indices were 4% too high."}, "notes": ["Each transition is smeared by 0.1 eV, which limits how well an onset is placed.", "The remaining notes are on the crystal's structure and ground state.", "With spin–orbit coupling a gap in r²SCAN is usually too narrow, so it needn't be nearer the real one than the gap without."], "caution": "Some of these results are doubtful; see the notes after them.", "values": {"refractive_index_at_long_wavelengths": 3.28, "electronic_permittivity": 10.8, "refractive_index_at_589_nm": 2.36, "refractive_index_at_589_nm_by_polarisation": {"across c": 2.17, "along c": 2.82}, "birefringence_at_long_wavelengths": 0.713, "birefringence_at_589_nm": 0.652, "abbe_number": null, "onset_of_direct_absorption_at_1_per_μm_eV": 0.89, "onset_above_band_gap_eV": 0.08, "onset_of_direct_absorption_at_10_per_μm_eV": 1.11, "direct_absorption_at_589_nm_per_μm": 26, "efficiency_of_an_ideal_solar_cell_0.5_μm_thick_by_direct_absorption_percent": 25.1}, "structure": {"cell": {"a": 3.974, "c": 12.633}, "sites": [["Ca", "2a", 0, 0, 0], ["Ce", "2a", 0, 0, 0.3263], ["O", "4b", 0, 0.5, 0.4049], ["Te", "2a", 0, 0, 0.6653]], "relaxed_in": "r²SCAN", "starting_structure": "a calculated one from the Alexandria database"}, "ground_state": {"method": "r²SCAN", "program": "dft", "energy_above_hull_meV_per_atom": 24, "magnetic_order": "none"}, "notes_on_the_results": {"notes": ["Every transition is moved up by 0.54 eV, which without the coupling would make the least direct gap 1.14 eV, as in HSE06. The coupling narrows r²SCAN's least direct gap by 0.25 eV, to 0.35 eV, which the shift makes 0.89 eV. It narrows r²SCAN's band gap by 0.28 eV, and the same change turns the 1.09 eV in HSE06 into 0.81 eV.", "Some polarisation reaches 1 per μm at 0.89 eV, and at 1.01 eV all of them do, a spread of 0.13 eV. By axis, it is first reached at 0.89 eV across c and 1.01 eV along c.", "Up to 8 eV, the mean ε₂, smoothed by 0.1 eV, has peaks of 10 at 1.4 eV and 7.6 at 6.9 eV.", "Light of 589 nm lies above the direct gap, so the index there is the real part of a complex one, which we haven't tested and which can change fast with the wavelength. The mean index doesn't rise from 656 nm to 486, where it is 2.55 and 2.10, so it has no Abbe number.", "Sunlight (AM1.5G) offers 53.8 mA/cm² above the band gap of 0.81 eV, of which a film 500 nm thick on a mirror, with no reflection at its front, absorbs 51.9 by direct transitions. With only the radiative loss of a perfect absorber with that gap, a film's efficiency would be 25.1%. That is as uncertain as the absorption near the edge.", "Without the coupling, by the same functional and shift, absorption would reach 1 per μm at 1.14 eV, which is 0.05 eV above its band gap of 1.09 eV; at 589 nm the absorption would be 21 per μm and the index 2.46; a film's efficiency would be 31.6%.", "The shift exceeds the unshifted direct gap with the coupling, so the strength of the absorption near the edge is uncertain. r²SCAN misplaces the f levels of Ce, so the transitions from or to them are unreliable.", "The remaining notes are on the crystal's structure and ground state.", "At its size, the gap in r²SCAN is typically 20 to 40% too narrow, by our tests, and can be under half the real one."]}, "run_times": {"this_property": ["r²SCAN single point (5 atoms, 100 k-points): 8 s on 4 vCPUs (Intel Xeon).", "HSE06 single point with band energies (5 atoms, 147 k-points, bands at 9 k-points): 73 s on 16 vCPUs (Intel Xeon).", "r²SCAN+SOC single point with band energies (5 atoms, 147 k-points, with a search for the band edges over many further k-points): 11 s on 16 vCPUs (Intel Xeon).", "r²SCAN+SOC single point with independent-particle optics (5 atoms, 243 k-points, 30,375-point k-mesh for the optics, 74 empty bands): 17 min on 32 vCPUs (Intel Xeon).", "r²SCAN single point with independent-particle optics (5 atoms, 243 k-points, 30,375-point k-mesh for the optics, 62 bands): 91 s on 16 vCPUs (Intel Xeon).", "r²SCAN single point with independent-particle optics (5 atoms, 400 k-points, 200-point k-mesh for the optics, 62 bands, k·p interpolation between the k-points): 34 s on 4 vCPUs (Intel Xeon).", "Together these used 9.7 vCPU-hours."]}}